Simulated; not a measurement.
{"formula": "GaAlSb2", "space_group": "I-42d", "property": "point defect", "of": {"defect": "Si on Al's site"}, "method": {"name": "r²SCAN+rVV10 supercell at one k-point, searched from several starting structures in PBEsol, corrected for its size, and set against HSE06's band edges", "program": "VASP 6.6.1, with our DFT code for the band edges and the permittivity, and pydefect 0.10.1 for the correction", "known_error": "Twenty donors' levels were 0.15 eV from measured ones on average, but the seven deeper than 0.1 eV were 0.4 off and the worst 1.4; formation energies were 0.5 eV off for Schottky and Frenkel pairs, nearly all in halides, and a like calculation of neutral oxygen vacancies was 0.8 eV off."}, "notes": ["Charges from +1 to −3 were calculated, in a supercell of 48 atoms whose images lie 11.5 Å apart. There, at one mean-value k-point, away from Γ, VASP relaxed 20 defect structures with PBEsol, and then, with r²SCAN+rVV10, the best at each charge that the defect held. A relaxation stops, often at its first step in the second functional, once it is predicted to gain under 4 meV more in the first or 8 meV in the second, and that gain is counted. One that runs out of steps may have up to 50 meV left. The size correction (after Kumagai and Oba) uses a static permittivity of 13.4 to 13.5 by axis.", "The remaining notes are on the crystal's structure and ground state.", "Without spin–orbit coupling, a narrow gap in r²SCAN+rVV10 of a compound of Sb, Te, Hg or Tl can be too wide as well as too narrow.", "With spin–orbit coupling a gap in r²SCAN+rVV10 is usually too narrow, so it needn't be nearer the real one than the gap without."], "caution": "Some of these results are doubtful; see the notes after them.", "structure": {"cell": {"a": 6.141, "c": 12.228}, "sites": [["Ga", "4a", 0, 0, 0], ["Al", "4b", 0, 0, 0.5], ["Sb", "8d", 0.2476, 0.25, 0.125]], "relaxed_in": "r²SCAN+rVV10", "starting_structure": "a calculated one from the Alexandria database"}, "values": {"host_band_gap_eV": 1.42, "stable_charges": null, "transition_levels": [{"charges": "+1/-1", "above_valence_band_eV": null, "below_conduction_band_eV": null}], "formation_energy_with_fermi_level_at_valence_band_top_eV": {"+1": 0.18, "0": 1.57, "-1": 2.7, "-2": 4.63}, "formation_energy_with_fermi_level_in_mid_gap_eV": 0.89, "growth_for_these_energies": {"favours_the_defect": "most", "chemical_potentials_from_elements_at_0_K_eV": {"Si": 0.0, "Al": -0.47}, "in_equilibrium_with": ["elemental Sb", "elemental Si", "solid GaSb from the Materials Project"]}, "capture_of_a_carrier": {"charge_before": -1, "captures": "hole", "zero_phonon_line_eV": 1.14, "relaxation_energy_eV": null, "mean_phonon_energy_meV": null, "huang_rhys_factor": null, "classical_barrier_to_nonradiative_capture_eV": null, "emission_peak_if_radiative_eV": null, "emission_width_at_300_K_eV": null}}, "ground_state": {"method": "r²SCAN+rVV10", "program": "our DFT code", "energy_above_hull_meV_per_atom": 3, "magnetic_order": "none"}, "notes_on_the_results": {"notes": ["Aligned by the mean electrostatic potential, HSE06's valence-band top lies 0.17 eV below r²SCAN+rVV10's, and its conduction-band bottom 0.16 eV above r²SCAN+rVV10's, whose gap is 1.08 eV with the supercell's settings. These values leave out spin–orbit coupling, which narrows the ground state's gap by 0.21 eV. Unless it is said below, a deep level stays put while those edges move, so its depth changes by that edge's shift.", "At a charge of +1, it has 4 Sb at 2.62 Å, where Al had 4 Sb at 2.66 Å. At a charge of −1, it has 3 Sb at 2.64 Å, 1 Al at 2.95 Å and 1 Ga at 3.19 Å, where Al had 4 Sb at 2.66 Å (of which 1 Sb is now 4.06 Å away), and lies 1.7 Å off the site.", "These energies put the crystal 3 meV per atom above its competing phases of other formulas, which is within the functional's error, so it is taken as level with them, which narrows the chemical potentials' range or fixes them.", "At a charge of −1 the defect can capture a hole from the valence-band top, which frees 1.14 eV. The energy that the atoms then give to phonons is uncertain, since before they move the captured carrier may lie partly in a band, so it isn't given, and nor is what follows from it. Any error in HSE06's gap passes into these energies. This capture is at the level (0/−1), 1.14 eV above the valence-band top and 0.28 eV below the conduction-band bottom. That isn't among the levels above, since the state at a charge of 0 seems to miss being stable by 0.13 eV (which isn't settled) where it comes nearest. In that state, with one unpaired electron and 51% of the atoms' spin on one Si and two Sb, it has 4 Sb at 2.65 Å, where Al had 4 Sb at 2.66 Å.", "This method gives each carrier all of its band edge's move from r²SCAN to HSE06, or none of it, though a carrier may really take a part. Carriers in a wide orbital are given all of it, which raises the calculated state by 0.2 eV at a charge of 0, 0.2 eV at −2 and 0.3 eV at −3, and may be too much. So the energy at a charge of −3 turns on that, and isn't settled. That leaves the list of stable charges and the level (+1/−1) unsettled.", "These numbers aren't settled, and are only for information. The charges that came out stable are +1 and −1. With the Fermi level at the valence-band top, the formation energy came out at 6.74 eV at a charge of −3. Counted from the valence-band top, the runs put the level (+1/−1) at 1.26 eV.", "At a charge of −2, where it isn't stable, the last carriers may be the band's own, which only so small a cell holds near the defect. Only the nearest neighbours are listed, so longer bonds may be left out."]}, "run_times": {"this_property": ["Our DFT code, r²SCAN single point, 2 runs (8 atoms): 7 s (36 k-points) and 7 s (200 k-points) on 4 vCPUs (AMD EPYC).", "Our DFT code, r²SCAN single point with band energies, 3 runs (8 atoms): from 7 s (75 k-points, bands at 4 k-points) to 10 s (36 k-points, bands at 49 k-points) on 4 vCPUs (AMD EPYC), summing to 25 s.", "Our DFT code, HSE06 single point with band energies (8 atoms, 75 k-points, bands at 5 k-points): 89 s on 16 vCPUs (AMD EPYC).", "Our DFT code, r²SCAN DFPT Γ-point phonons, permittivity and Born charges with their ground state (8 atoms, 5×5×5 k-mesh, 9×9×9 k-mesh for the density and further k-points of its own for the field's response): 80 s on 16 vCPUs (AMD EPYC).", "pydefect, finite-size charge corrections, 22 runs: 2 to 3 s each on 4 vCPUs, summing to 54 s.", "Its runs, timed or not, include those on the perfect crystal, and any on an element, but not those behind its hull of competing phases."]}}